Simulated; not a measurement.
{"material": "amorphous Na₂Si₂O₅", "defect": "V in place of Si", "method": "These results are calculated by density functional theory, in the hybrid HSE06 unless a key names another functional. The film is modelled by 6 periodic cells, with no surface, which were chosen from 8 for a low energy, a wide gap and few dangling bonds. First the learned potential PET-MAD-S 1.6 quenched them from the melt at about 70 K/ps, with springs to keep hot anions from pairing. r²SCAN then aged each by keeping whichever of over 100 local disturbances lowered it, and r²SCAN+rVV10 relaxed it to zero stress. Plain r²SCAN then relaxed its atoms once more. Each site is a random Si atom of a cell. The film only relaxes about the defect, and isn't melted or annealed with it, so an impurity that was there during growth may be bonded otherwise. Our plane-wave PAW DFT code relaxed each charge at fixed volume and spin, first in r²SCAN (500 eV) from distorted starts and from the neighbouring charges' structures, and then in HSE06 (450 eV) from the best of those, at the k-point (¼, ¼, ¼), with Γ too for the band edges. Spin–orbit coupling and zero-point motion are left out. Charged cells have Kumagai and Oba's correction, and vertical levels that of Gake et al., both in our own code, with the film's dielectric constants from perturbation theory in r²SCAN, at Γ in one to three of its cells.", "known_error": "In our tests, mostly on vacancies, H and main-group guests in oxides and nitrides, a site's thermodynamic level in HSE06 moved by 0.05 eV in VASP at the same structures (root mean square), by 0.2 in a cell four times as large, and by 0.2 with 60% more starts, which moved a mean of six sites by 0.1. Most hardly moved, and a few by 1 eV or more. Those starts moved HSE06's vertical levels by 0.4 eV, and formation energies in both HSE06 and r²SCAN by 0.2, apart from two sites in Si₃N₄. Where we compared them, HSE06's gaps of such cells lay from about 1.5 eV under measured ones (SiO₂ and AlN) to about 1 over (Nb₂O₅), so whether a level near an edge is in a real film's gap isn't settled.", "check_against_measurements": "In HSE06, eleven vertical levels in amorphous oxides were 0.9 eV from measured absorption, photoemission and detrapping energies (root mean square), which misses our bar of 0.6, though an absorption also has the attraction that these leave out. The error in a change was 1.2 eV, against 2.1 for predicting none. HSE06's thermodynamic levels in two silicate glasses failed against redox potentials in melts: under 80% of pairs were in order, and changes were worse than predicting none. A melt compensates each charge and these cells don't, and the errors follow the defect's charge, by about 1 eV for each unit.", "warnings": ["Some of these results are doubtful; see the notes after them."], "definitions": "A level is the Fermi level at which two relaxed charges are equal in energy, whatever barrier lies between them. A vertical level keeps the atoms of its first charge, and has no attraction between electron and hole. Each method's edges are its own highest filled and lowest empty levels of the same cell with nothing added. They can be tail states, and they and the film's own traps can lie on the miscoordinated atoms that a fast quench leaves. U is the level at which a charge gains an electron less that at which it loses one. It is given only at sites where every carrier is on or beside the defect, and the spin on the V changes in both steps with no bond between anions made or broken, so its mean needn't be the difference of the mean levels. A carrier counts as spread if under about half of it lies in a sphere of 15 atoms' volume. So small a cell can't hold a shallow, hydrogen-like state. A state with no unpaired electron is spin-restricted. Each method has its own state of each charge, which is the lowest that it found, except that one with a spread carrier has to be 0.7 eV lower to count, and one with a carrier trapped elsewhere 0.5 eV. Charges that weren't tried can be lower, as the film itself can trap further carriers. A bond is any contact within 0.45 Å of the covalent radii's sum that no third atom bridges at over 80°. Formation energies have the Fermi level at the method's own valence edge, and exchange atoms with bcc V and Si. They leave out what the glass itself gained, where undoing the defect shows a gain. If the V held all the change, its formal valence would be the charge plus 4. An atom's spin or share is that in its Voronoi cell.", "charges_tried": ["+1", "0", "−1", "−2"], "site": "1 of 6", "place_angstrom": [11.81, 8.59, 3.91], "bonds_of_the_Si_that_was_there_in_r2scan": "O at 1.55, O at 1.62, O at 1.68, O at 1.68 Å", "the_host_cells_atoms_by_number_of_bonds_in_r2scan": {"Na": {"3": 1, "4": 3, "5": 14, "6": 6}, "O": {"2": 11, "3": 17, "4": 27, "5": 4, "6": 1}, "Si": {"4": 24}}, "structure_before_relaxing_made_from_the_r2scan_host": {"lattice_angstrom": [[12.011, 0.877, -0.035], [0.851, 10.772, -0.012], [-0.029, -0.018, 11.236]], "positions_angstrom": {"Na1": [7.62, 5.84, 0.8], "Na2": [4.38, 6.25, 11.84], "Na3": [0.44, 5.68, 6.76], "Na4": [9.49, 5.07, 7.86], "Na5": [1.37, 4.68, 10.1], "Na6": [3.37, 4.4, 6.81], "Na7": [8.81, 5.29, 3.95], "Na8": [2.99, 1.57, 0.55], "Na9": [11.95, 12.07, 7.56], "Na10": [4.65, 8.24, 6.2], "Na11": [1.61, 8.76, 6.43], "Na12": [2.65, 6.57, 4.48], "Na13": [12.1, 2.17, -1.08], "Na14": [5.91, 3.42, 10.38], "Na15": [7.43, 7.71, 9.42], "Na16": [8.22, 2.58, 5.24], "Na17": [9.99, 9.94, 6.75], "Na18": [7.41, 7.35, 6.47], "Na19": [9.39, 4.0, -0.16], "Na20": [5.84, 5.14, 4.78], "Na21": [8.21, 1.32, 0.25], "Na22": [3.17, 0.9, 8.67], "Na23": [13.35, 8.02, 1.17], "Na24": [2.75, 2.25, 4.67], "O25": [2.9, 6.75, 6.87], "O26": [1.02, 2.99, 0.22], "O27": [11.37, 6.9, 0.41], "O28": [0.86, 3.0, 5.67], "O29": [11.98, 9.86, 7.82], "O30": [2.44, 3.03, 2.46], "O31": [2.97, 10.06, 2.32], "O32": [6.03, 1.63, 2.39], "O33": [4.93, 4.0, 1.95], "O34": [5.46, 0.33, 7.29], "O35": [7.12, 3.8, 3.55], "O36": [1.44, 3.99, 8.05], "O37": [7.44, 8.08, 2.08], "O38": [8.1, 9.16, 7.69], "O39": [4.92, 1.45, 10.61], "O40": [9.59, 5.55, 1.85], "O41": [5.16, 1.25, 4.84], "O42": [7.55, 5.03, 6.58], "O43": [-0.01, 1.89, 2.36], "O44": [8.94, 8.11, 11.31], "O45": [8.95, 1.47, 7.12], "O46": [3.0, 8.96, 4.74], "O47": [6.07, 5.99, 10.39], "O48": [7.32, 3.4, 0.89], "O49": [5.43, 4.53, 8.25], "O50": [5.05, 10.17, 0.7], "O51": [12.51, 8.03, 5.18], "O52": [4.84, 8.09, 2.28], "O53": [6.32, 9.97, 3.37], "O54": [1.2, 10.86, 4.17], "O55": [10.55, 5.5, 5.42], "O56": [10.64, 9.71, 4.36], "O57": [11.06, 7.59, 2.88], "O58": [12.94, 9.41, 2.99], "O59": [3.64, 6.04, 9.37], "O60": [7.41, 0.73, 9.11], "O61": [3.64, 2.17, 6.77], "O62": [1.14, 6.76, 8.88], "O63": [2.75, 10.77, 10.45], "O64": [0.85, 8.82, 10.41], "O65": [2.97, 8.58, 8.86], "O66": [9.48, 9.9, 2.0], "O67": [9.66, 1.99, 9.76], "O68": [7.73, 3.33, 8.65], "O69": [10.6, 2.93, 4.62], "O70": [3.7, 4.48, 4.32], "O71": [10.75, 8.28, 9.52], "O72": [2.85, 5.65, 2.03], "O73": [6.28, 7.47, 4.47], "O74": [10.83, 11.92, 2.89], "O75": [7.56, 10.33, 0.49], "O76": [11.12, 3.67, 7.22], "O77": [6.26, 2.77, 6.53], "O78": [9.43, 5.98, 9.9], "O79": [1.09, 1.25, 7.94], "O80": [6.3, 9.84, 9.55], "O81": [3.18, 8.37, 0.29], "O82": [0.23, 4.48, 2.38], "O83": [5.69, 7.16, 7.97], "O84": [7.67, 0.48, 4.11], "Si85": [0.84, 2.69, 7.38], "Si86": [5.29, 6.03, 8.99], "Si87": [8.54, 1.85, 8.61], "Si88": [7.32, 10.38, 8.34], "Si89": [12.15, 8.95, 9.09], "Si90": [2.09, 9.58, 3.62], "Si91": [4.02, 9.2, 1.42], "Si92": [8.34, 9.1, 1.18], "Si93": [6.07, 0.66, 3.66], "Si94": [2.45, 9.25, 10.28], "Si95": [5.08, 1.65, 6.42], "Si96": [6.21, 8.36, 3.17], "Si97": [0.93, 3.14, 1.79], "Si98": [10.13, 7.22, 10.57], "Si99": [-0.75, 1.09, 3.53], "Si100": [6.15, 10.74, 10.91], "Si101": [11.22, 4.1, 5.61], "Si102": [9.86, 10.7, 3.35], "Si103": [6.78, 3.99, 7.48], "Si104": [10.98, 6.28, 1.92], "Si105": [2.73, 7.0, 8.41], "Si106": [6.43, 3.26, 2.22], "Si107": [3.49, 4.37, 2.73], "V108": [11.81, 8.59, 3.91]}}, "gap_in_hse06_ev": 5.46, "gap_in_r2scan_ev": 4.35, "levels": [{"charges": "+1/0", "above_valence_edge_in_hse06_ev": 1.88, "below_conduction_edge_in_hse06_ev": 3.58, "above_valence_edge_in_r2scan_ev": 1.45}, {"charges": "0/−1", "above_valence_edge_in_hse06_ev": 4.08, "below_conduction_edge_in_hse06_ev": 1.38, "above_valence_edge_in_r2scan_ev": 3.49}, {"charges": "−1/−2", "above_valence_edge_in_hse06_ev": 5.92, "below_conduction_edge_in_hse06_ev": -0.46, "above_valence_edge_in_r2scan_ev": 4.72, "notes_on_hse06": ["Here it lies above the conduction edge, so charge −2 is at best metastable."]}], "vertical_levels": [{"from_charge": "+1", "to_charge": "0", "above_valence_edge_in_hse06_ev": 3.44, "below_conduction_edge_in_hse06_ev": 2.02}, {"from_charge": "0", "to_charge": "+1", "above_valence_edge_in_hse06_ev": 0.35, "below_conduction_edge_in_hse06_ev": 5.11}, {"from_charge": "0", "to_charge": "−1", "above_valence_edge_in_hse06_ev": 5.75, "below_conduction_edge_in_hse06_ev": -0.29, "notes_on_hse06": ["Here it lies within the conduction band."]}, {"from_charge": "−1", "to_charge": "0", "above_valence_edge_in_hse06_ev": 2.3, "below_conduction_edge_in_hse06_ev": 3.16}, {"from_charge": "−2", "to_charge": "−1", "above_valence_edge_in_hse06_ev": 2.86, "below_conduction_edge_in_hse06_ev": 2.6}], "u_by_charge_in_hse06_ev": {"0": 2.2, "−1": 1.85}, "states_in_hse06": [{"charge": "+1", "unpaired_electrons": 0, "lowest_of_the_charges_tried_at_fermi_levels": "below 1.88 eV", "formation_energy_in_r2scan_ev": -0.24, "correction_included_in_hse06_ev": 0.37, "bonds_of_the_added_V": "O at 1.57, O at 1.70, O at 1.75, O at 1.78 Å", "unpaired_electrons_tried_in_either_method": [0], "starts": {"HSE06": 1, "r²SCAN": 9}, "largest_force_ev_per_angstrom": 0.017, "relaxed_positions_of_atoms_that_moved_over_0.15_angstrom": {"Na1": [7.49, 5.85, 0.91], "Na3": [0.59, 5.57, 6.86], "Na7": [8.87, 5.17, 3.86], "Na9": [11.88, 12.12, 7.81], "Na11": [2.05, 9.74, 6.82], "Na12": [2.8, 6.64, 4.53], "Na13": [11.93, 2.06, -0.67], "Na19": [9.1, 4.09, -0.43], "Na22": [3.12, 1.14, 8.78], "O36": [1.51, 3.8, 8.07], "O40": [9.53, 5.47, 1.71], "O51": [12.39, 7.84, 5.09], "O57": [11.0, 7.48, 2.77], "O78": [9.4, 6.1, 9.74], "O79": [1.14, 1.07, 7.63], "Si85": [0.88, 2.58, 7.28], "Si104": [10.93, 6.16, 1.74]}}, {"charge": "0", "unpaired_electrons": 1, "carriers": "on or beside the defect", "lowest_of_the_charges_tried_at_fermi_levels": "above 1.88 eV and below 4.08 eV", "formation_energy_in_r2scan_ev": 1.22, "bonds_of_the_added_V": "O at 1.60, O at 1.80, O at 1.88, O at 1.89 Å", "atoms_with_most_spin": [{"atom": "V108", "spin": 0.95}], "unpaired_electrons_tried_in_either_method": [1], "starts": {"HSE06": 1, "r²SCAN": 13}, "largest_force_ev_per_angstrom": 0.008, "relaxed_positions_of_atoms_that_moved_over_0.15_angstrom": {"Na1": [7.48, 5.85, 0.91], "Na3": [0.61, 5.56, 6.88], "Na4": [9.5, 5.14, 7.69], "Na7": [8.92, 5.15, 3.77], "Na9": [11.89, 12.14, 7.86], "Na11": [2.0, 9.75, 6.76], "Na13": [11.89, 2.01, -0.54], "Na19": [9.09, 4.11, -0.43], "Na22": [3.08, 1.15, 8.79], "O27": [11.35, 6.8, 0.2], "O36": [1.51, 3.79, 8.1], "O40": [9.55, 5.4, 1.59], "O46": [3.01, 9.05, 4.87], "O51": [12.54, 7.77, 5.16], "O56": [10.5, 9.77, 4.49], "O57": [10.91, 7.47, 2.67], "O58": [13.08, 9.36, 3.05], "O78": [9.35, 6.12, 9.69], "O79": [1.13, 1.08, 7.6], "O82": [0.16, 4.42, 2.25], "Si104": [10.91, 6.17, 1.7], "V108": [11.71, 8.43, 3.96]}}, {"charge": "−1", "unpaired_electrons": 2, "carriers": "on or beside the defect", "lowest_of_the_charges_tried_at_fermi_levels": "above 4.08 eV", "formation_energy_in_r2scan_ev": 4.71, "correction_included_in_hse06_ev": 0.19, "bonds_of_the_added_V": "O at 1.69, O at 1.93, O at 1.96, O at 1.99 Å", "atoms_with_most_spin": [{"atom": "V108", "spin": 1.82}], "unpaired_electrons_tried_in_either_method": [0, 2], "starts": {"HSE06": 1, "r²SCAN": 23}, "largest_force_ev_per_angstrom": 0.028, "relaxed_positions_of_atoms_that_moved_over_0.15_angstrom": {"Na1": [8.12, 5.01, -0.06], "Na2": [4.57, 6.17, 11.98], "Na3": [0.21, 5.74, 6.96], "Na4": [9.35, 4.93, 7.93], "Na7": [8.93, 6.41, 3.78], "Na8": [3.05, 1.47, 0.73], "Na10": [4.68, 8.59, 6.57], "Na12": [2.82, 6.68, 4.53], "Na14": [5.82, 3.29, 10.38], "Na19": [9.02, 3.48, 2.41], "Na20": [5.95, 5.09, 4.68], "Na21": [8.41, 1.31, 0.11], "Na22": [3.05, 1.09, 8.82], "O25": [3.08, 6.88, 6.93], "O26": [1.18, 2.95, 0.19], "O27": [11.31, 6.83, 0.2], "O29": [12.11, 9.96, 7.8], "O31": [3.27, 10.17, 2.42], "O32": [5.65, 1.53, 2.41], "O34": [5.28, 0.2, 7.31], "O35": [7.03, 3.57, 3.49], "O37": [7.56, 8.22, 1.99], "O39": [4.83, 1.36, 10.54], "O40": [9.53, 5.41, 1.67], "O42": [7.46, 4.89, 6.56], "O44": [9.08, 8.33, 11.2], "O46": [3.14, 9.14, 4.86], "O47": [6.09, 5.76, 10.4], "O48": [7.22, 3.09, 0.92], "O50": [5.2, 10.01, 0.68], "O51": [12.67, 7.86, 5.25], "O53": [6.36, 9.86, 3.54], "O54": [1.34, 10.96, 4.14], "O55": [10.46, 5.58, 5.31], "O56": [10.47, 9.83, 4.49], "O57": [10.76, 7.49, 2.7], "O58": [13.26, 9.47, 2.96], "O60": [7.36, 0.69, 8.96], "O65": [3.09, 8.61, 9.0], "O66": [9.55, 10.05, 1.98], "O67": [9.69, 1.83, 9.6], "O71": [10.83, 8.35, 9.36], "O73": [6.67, 7.28, 4.3], "O75": [7.65, 10.47, 0.44], "O76": [11.06, 3.8, 7.15], "O77": [6.21, 2.6, 6.62], "O78": [9.28, 6.24, 9.66], "O79": [1.0, 1.39, 7.98], "O82": [0.18, 4.5, 2.19], "O84": [7.58, 0.65, 3.99], "Si90": [2.27, 9.65, 3.66], "Si92": [8.46, 9.23, 1.12], "Si96": [6.38, 8.3, 3.13], "Si98": [10.12, 7.34, 10.4], "Si104": [10.87, 6.23, 1.72], "Si106": [6.24, 3.08, 2.19]}}, {"charge": "−2", "unpaired_electrons": 1, "carriers": "on or beside the defect", "formation_energy_in_r2scan_ev": 9.43, "correction_included_in_hse06_ev": 0.92, "bonds_of_the_added_V": "O at 1.66, O at 1.92, O at 1.95, O at 2.05 Å", "atoms_with_most_spin": [{"atom": "V108", "spin": 1.13}], "other_minima": [{"uncorrected_energy_over_this_in_hse06_ev": 0.11, "unpaired_electrons": 1}, {"uncorrected_energy_over_this_in_hse06_ev": 0.5, "unpaired_electrons": 3}], "unpaired_electrons_tried_in_either_method": [1, 3], "starts": {"HSE06": 3, "r²SCAN": 26}, "largest_force_ev_per_angstrom": 0.014, "relaxed_positions_of_atoms_that_moved_over_0.15_angstrom": {"Na1": [8.05, 5.28, 0.14], "Na2": [4.54, 6.21, 12.0], "Na3": [0.34, 5.95, 6.7], "Na4": [9.39, 4.82, 8.08], "Na6": [3.31, 4.42, 6.67], "Na7": [9.15, 6.88, 3.86], "Na8": [3.06, 1.47, 0.7], "Na9": [11.88, 12.28, 7.57], "Na10": [4.7, 8.68, 6.57], "Na11": [1.65, 9.11, 6.54], "Na12": [2.87, 6.81, 4.38], "Na19": [9.06, 3.76, 2.57], "Na20": [6.01, 5.15, 4.72], "Na21": [8.58, 1.39, 0.43], "Na22": [3.03, 1.16, 8.83], "Na23": [13.35, 8.1, 1.42], "Na24": [2.68, 2.0, 4.68], "O25": [2.88, 6.96, 6.8], "O26": [1.28, 2.95, 0.14], "O27": [11.32, 6.81, 0.14], "O29": [12.18, 10.21, 8.09], "O31": [3.21, 10.14, 2.44], "O32": [5.82, 1.54, 2.4], "O34": [5.35, 0.19, 7.24], "O35": [7.05, 3.61, 3.57], "O36": [1.34, 4.23, 7.95], "O37": [7.54, 8.27, 1.96], "O40": [9.56, 5.75, 1.85], "O43": [0.0, 1.86, 2.15], "O44": [9.05, 8.32, 11.21], "O46": [3.22, 9.47, 5.02], "O48": [7.27, 3.27, 0.97], "O51": [11.96, 8.77, 5.67], "O52": [4.97, 8.09, 2.39], "O53": [6.4, 9.92, 3.54], "O54": [1.29, 11.01, 4.08], "O55": [10.79, 5.75, 5.11], "O56": [9.61, 9.08, 4.22], "O57": [11.33, 7.67, 2.58], "O58": [13.41, 9.31, 3.32], "O64": [0.96, 8.7, 10.59], "O66": [9.55, 10.17, 1.87], "O69": [10.71, 3.14, 4.41], "O71": [10.79, 8.41, 9.38], "O73": [6.67, 7.33, 4.32], "O74": [10.76, 12.1, 2.86], "O75": [7.64, 10.5, 0.36], "O76": [11.06, 3.89, 7.0], "O77": [6.25, 2.63, 6.62], "O78": [9.25, 6.25, 9.68], "O79": [0.97, 1.52, 8.02], "O81": [3.29, 8.38, 0.42], "O82": [0.18, 4.43, 2.12], "O84": [7.71, 0.64, 4.05], "Si85": [0.75, 2.91, 7.32], "Si89": [12.23, 9.09, 9.16], "Si90": [2.29, 9.71, 3.77], "Si91": [4.16, 9.21, 1.52], "Si92": [8.45, 9.3, 1.09], "Si94": [2.52, 9.21, 10.41], "Si96": [6.43, 8.36, 3.15], "Si98": [10.1, 7.36, 10.4], "Si101": [11.31, 4.31, 5.4], "Si102": [9.93, 10.56, 3.46], "Si104": [11.01, 6.36, 1.73], "Si106": [6.3, 3.14, 2.25], "V108": [11.55, 8.89, 4.06]}}], "notes_on_the_results": {"warnings": ["HSE06 often shares a hole between two O in silica, as at five of our six sites of Al there, where spin resonance finds it on one."]}}